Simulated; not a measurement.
{"formula": "Hf3TiCu2", "space_group": "P4mm", "property": "orbital make-up of the electronic states", "method": {"name": "r²SCAN, with Löwdin's projections of the states", "program": "our DFT code", "known_error": "In our tests on 61 crystals, our DFT code and VASP agreed within 0.05 eV on a centre and 1 point on a share nine times in ten, but another choice of orbitals often changes a share by 10 to 60% of itself, and typically moves a centre by 0.1 eV, or by 0.3 for an early metal's d and 0.7 for a metal's p."}, "notes": ["Our DFT code projects the states on free atoms' orbitals, made orthogonal by Löwdin's method, and our own script averages over energy, so counts and shares are approximate.", "A shell's centre is the mean energy of the middle 80% of its filled states, over all its element's atoms, and its marks are the means around their 10% and 90% points. Its count includes its share of the bonds, so a formally empty shell has one too.", "Energies are from the Fermi level, and states are counted down to −12 eV, or −17 for Hf 5d and Ti 3d. A shell may have gaps between its marks, so its centre is a mean and needn't be a level. Weight in a distant band can pull a mark far out, and the centre too.", "Densities of states are of both spins, and are converged to about 5%, except beside narrow peaks and in dips. Those at the Fermi level are averaged over about 0.1 eV, so beside a steep edge they take in its tail.", "The rest of the states lies in shells that aren't named, such as most elements' outer s, or in no orbital, as between the atoms. Most metals' empty p shells aren't projected on, so their neighbours' counts and shares take in part of that weight.", "These states are calculated without spin–orbit coupling, which would split Hf 5d."], "values": {"filled_shells": {"Hf 5d": {"electrons_per_atom": 3.2, "centre_eV": -1.87, "lower_mark_eV": -4.3, "upper_mark_eV": -0.5}, "Ti 3d": {"electrons_per_atom": 2.9, "centre_eV": -1.47, "lower_mark_eV": -3.8, "upper_mark_eV": -0.5}, "Cu 3d": {"electrons_per_atom": 9.6, "centre_eV": -3.55, "lower_mark_eV": -4.1, "upper_mark_eV": -2.6}}, "states_at_the_fermi_level_per_eV_per_atom": 0.49, "mean_states_per_eV_per_atom_in_ranges_from_the_fermi_level": {"−1.5 to 0 eV": 0.96, "−0.3 to 0 eV": 0.39, "0 to 0.3 eV": 0.56, "0 to 1.5 eV": 0.91}, "shares_at_the_fermi_level_percent": {"Hf 5d": 39, "Ti 3d": 18, "Cu 3d": 4, "the rest": 38}, "states_at_the_fermi_level_per_eV_per_atom_of_its_element": {"Hf 5d": 0.38, "Ti 3d": 0.53, "Cu 3d": 0.06}}, "structure": {"cell": {"a": 3.114, "c": 10.943}, "sites": [["Hf", "1a", 0, 0, 0], ["Hf", "1a", 0, 0, 0.3231], ["Hf", "1b", 0.5, 0.5, 0.5181], ["Ti", "1b", 0.5, 0.5, 0.8235], ["Cu", "1a", 0, 0, 0.6868], ["Cu", "1b", 0.5, 0.5, 0.1611]], "relaxed_in": "r²SCAN", "starting_structure": "a calculated one from the Open Quantum Materials Database"}, "ground_state": {"method": "r²SCAN", "program": "our DFT code", "energy_above_hull_meV_per_atom": 13, "magnetic_order": "none"}, "notes_on_the_results": {"notes": ["Within 1.5 eV of the Fermi level the density of states, per eV and atom and averaged over about 0.1 eV, is highest (1.42) at −0.75 eV. It stays above half of that from −1.63 to −0.43 eV, which reaches beyond those 1.5 eV. Within 1.5 eV of the Fermi level it is lowest (0.38) at −0.20 eV."]}, "run_times": {"this_property": ["Our DFT code, r²SCAN single point with density of states (6 atoms, 484 k-points, 2,646-point k-mesh for the density of states): 81 s on 4 vCPUs (AMD EPYC)."]}}